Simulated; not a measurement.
{"film": "amorphous La₂O₃", "guest": "Bi", "method": "Plane-wave PAW DFT in our DFT code, at Γ, in fixed periodic cells with one added atom of the guest. Many starts were proposed by a learned potential, and r²SCAN found every structure here, with a cutoff of 330 eV, coarse grids and a held total spin. Energies are single points at those structures, with a free spin and the program's search for lower electronic states, in r²SCAN, r²SCAN+rVV10 and PBEsol at 570 eV, and in HSE06 and DD-PBE0 at 510 eV. (The cutoffs are smooth, and the program's warnings quote their upper ends, 10% higher.) Another method may prefer another site, spin or path than r²SCAN's. DD-PBE0 is PBE0 with 1/ε∞ of exact exchange, here 0.24. A full shell with a wide gap was tested for a magnetic state only in r²SCAN. There is no spin–orbit coupling, and no thermal or zero-point term. A cell's highest filled and lowest empty Kohn–Sham levels are given where they lie at the guest, shifted for its images, which can put them outside the gap.", "cells": "The film is modelled by 6 periodic cells, with no surface, which were chosen from 9 for a low energy and a wide gap. First the learned potential PET-MAD-S 1.6 quenched them from the melt at a median rate of about 400 K/ps, with springs to keep hot anions from pairing. r²SCAN, in an earlier build of our DFT code, then aged each by keeping whichever of over 100 local disturbances lowered it, and r²SCAN+rVV10 relaxed it to zero stress. This record uses 1 of them. Cell 2 is left out, as its film partly crystallised during the searches. Cell 3 is left out, as its film partly crystallised during the searches.", "check_against_measurements": "We found no measured energy of solution or charge level to check these against. Ten ions' bonds in silica, two silicate glasses and As₂Se₃ were a mean of 3.7% from those in X-ray absorption, and mostly too long, which missed our mark of 3%. The measured ions have compensating charges nearby, which these lack, and six are in a glass of another composition.", "known_errors": "Cells scatter by a median 0.14 eV, and in 10 trials another seed's first search moved the stablest energy by a mean of 0.15 eV (each about 6% of a typical one), and at worst by 0.65 eV. In cells four times as large, 9 energies at charge +1 moved by a mean of 0.02 eV (about 1%), 16 at +2 by 0.10 eV (2%), and 10 at higher charges by 0.25 eV (5%), and at worst by 0.53 eV. About a tenth of charged sites have a potential that is centred away from the guest, and can be further off. VASP's r²SCAN, at the same structures, differed from 21 energies of solution by a mean of 0.04 eV (1.5%). A search twice as hard found a site over 0.1 eV lower for 16 of 81 charges, and ended that much higher for 3. Real films have rarer and deeper sites, and other defects, than a few small cells do, and their density may differ.", "film_alone": {"atoms_in_a_cell": {"La": 42, "O": 63}, "density_g_per_cm3": 6.28, "r²SCAN_permittivity_at_Γ_as_a_median_of_three_cells": {"static": 26.45, "optical": 4.24}, "gap_at_Γ_eV": {"r²SCAN": 3.87, "r²SCAN+rVV10": 3.78, "PBEsol": 3.37, "HSE06": 4.91, "DD-PBE0": 5.56}}, "definitions": "An energy of solution is that of moving one atom from its own crystal (rhombohedral Bi, relaxed in each semilocal method on a dense mesh), or from the vacuum, to the lowest site found in a cell. Any electrons go to or from the middle of that method's gap. A real contact sets another Fermi level, and each eV higher adds the charge × 1 eV, so a negative energy needn't mean that the metal dissolves. A charge is the whole cell's, and needn't be the guest's oxidation state. Its images are corrected by Kumagai and Oba's scheme. Charges from −1 to +5 were tried. A learned potential relaxed over 100 starts in a cell, in its voids and its bonds, and at each charge r²SCAN relaxed the lowest few and some others. In cell 3 r²SCAN also started from low sites found there for Sc. The guest replaces no atom, so a slow reaction with the film could end lower. A charge has values only if r²SCAN leaves no loose electron, hole or spin in the film in at least half of the cells, though the film's own bonds may take up or give a pair of electrons. A level under 0 or over the gap lies in a band. Two of the film's atoms count as bonded up to 0.33 Å over their covalent radii's sum, unless both are Si, Ge, B or P and they share two or more N, O or C neighbours. A bond is listed as broken or made only if their distance also changes by over 0.5 Å, and a metal's contacts with metals, Si or Ge aren't listed.", "stablest_charge_at_mid-gap": {"r²SCAN": "+1", "r²SCAN+rVV10": "+1", "PBEsol": "−1", "HSE06": "+1", "DD-PBE0": "+1"}, "its_mean_energy_of_solution_eV": {"from_its_crystal": {"r²SCAN": 0.86, "r²SCAN+rVV10": 0.51, "PBEsol": 0.4}, "from_the_free_atom": {"r²SCAN": -1.42, "r²SCAN+rVV10": -2.04, "PBEsol": -2.5}}, "references'_moments_μB": {"the_free_atom": 3.0}, "mean_charge_levels_over_the_valence_edge_eV": {"r²SCAN": {"+5/+3": 0.46, "+3/+1": 1.56, "+1/−1": 1.97}, "r²SCAN+rVV10": {"+5/+3": 0.45, "+3/+1": 1.54, "+1/−1": 1.96}, "PBEsol": {"+5/+3": 0.19, "+3/+1": 1.35, "+1/−1": 1.65}, "HSE06": {"+5/+3": 1.15, "+3/+1": 2.25, "+1/−1": 2.6}, "DD-PBE0": {"+5/+3": 1.47, "+3/+1": 2.57, "+1/−1": 2.94}}, "methods_agree_on": {"the_stablest_charge": false, "the_sign_from_its_crystal": true, "the_sign_from_the_free_atom": true}, "by_charge": {"−1": {"mean_from_its_crystal_eV": {"r²SCAN": 0.92, "r²SCAN+rVV10": 0.64, "PBEsol": 0.4}, "mean_from_the_free_atom_eV": {"r²SCAN": -1.36, "r²SCAN+rVV10": -1.9, "PBEsol": -2.5, "HSE06": -1.26, "DD-PBE0": -1.25}, "r²SCAN_lowest_sites": {"cell 1": {"from_its_crystal_eV": 0.92, "charge_correction_in_that_eV": 0.04, "film's_bonds_changed": {"broken": {"La–O": 19}, "made": {"La–O": 24}}, "neighbours_Å": "O 2.44, O 2.50, La 3.71, La 3.75, La 3.92, La 4.15", "guest's_Bader_charge_e": -0.52, "cell's_moment_μB": 0, "highest_filled_level": {"over_the_film's_valence_edge_eV": 1.36, "share_on_the_guest": 0.51}, "atoms_within_3.6_Å_of_the_guest_xyz": "O -2.28 0.81 -0.24; O 2.35 -0.43 0.71; La 1.77 0.56 2.79; La 2.76 -0.64 -2.00; La -2.57 1.12 2.07; O -0.63 0.54 3.38; La -1.61 3.03 -1.08"}}}, "0": {"mean_from_its_crystal_eV": {"r²SCAN": 1.2, "r²SCAN+rVV10": 0.88, "PBEsol": 0.8}, "mean_from_the_free_atom_eV": {"r²SCAN": -1.08, "r²SCAN+rVV10": -1.67, "PBEsol": -2.1, "HSE06": -1.01, "DD-PBE0": -1.03}, "r²SCAN_lowest_sites": {"cell 1": {"from_its_crystal_eV": 1.2, "film's_bonds_changed": {"broken": {"La–O": 18}, "made": {"La–O": 22}}, "neighbours_Å": "O 2.38, O 2.42, La 3.75, La 3.78, La 4.04, La 4.07", "guest's_Bader_charge_e": -0.0, "cell's_moment_μB": 1.0, "guest's_Hirshfeld_moment_μB": 0.51, "highest_filled_level": {"over_the_film's_valence_edge_eV": 1.15, "share_on_the_guest": 0.53}, "lowest_empty_level": {"over_the_film's_valence_edge_eV": 2.19, "share_on_the_guest": 0.48}, "atoms_within_3.6_Å_of_the_guest_xyz": "O -2.25 0.74 -0.24; O 2.24 -0.39 0.81; O -0.60 0.57 2.99; La 1.84 0.59 2.94; O 1.64 -2.77 -1.56; La 2.80 -0.73 -2.13"}}}, "+1": {"mean_from_its_crystal_eV": {"r²SCAN": 0.86, "r²SCAN+rVV10": 0.51, "PBEsol": 0.46}, "mean_from_the_free_atom_eV": {"r²SCAN": -1.42, "r²SCAN+rVV10": -2.04, "PBEsol": -2.44}, "r²SCAN_lowest_sites": {"cell 1": {"from_its_crystal_eV": 0.86, "charge_correction_in_that_eV": 0.04, "film's_bonds_changed": {"broken": {"La–O": 18}, "made": {"La–O": 22}}, "neighbours_Å": "O 2.20, O 2.36, O 2.41, La 3.84, La 3.86", "guest's_Bader_charge_e": 0.57, "cell's_moment_μB": 0, "highest_filled_level": {"over_the_film's_valence_edge_eV": 1.16, "share_on_the_guest": 0.5}, "lowest_empty_level": {"over_the_film's_valence_edge_eV": 3.21, "share_on_the_guest": 0.34}, "atoms_within_3.6_Å_of_the_guest_xyz": "O -0.45 0.45 2.10; O 2.18 -0.43 0.78; O -2.28 0.57 -0.56; La 2.13 -2.80 0.35; La 2.01 0.57 2.86; La -2.99 1.22 1.58"}}}, "+2": {"mean_from_its_crystal_eV": {"r²SCAN": 1.45, "r²SCAN+rVV10": 1.07, "PBEsol": 1.06}, "mean_from_the_free_atom_eV": {"r²SCAN": -0.83, "r²SCAN+rVV10": -1.48, "PBEsol": -1.84, "HSE06": -1.05, "DD-PBE0": -1.08}, "r²SCAN_lowest_sites": {"cell 1": {"from_its_crystal_eV": 1.45, "charge_correction_in_that_eV": 0.2, "film's_bonds_changed": {"broken": {"La–O": 19}, "made": {"La–O": 21}}, "neighbours_Å": "O 2.11, O 2.26, O 2.35, La 3.89, La 3.96", "guest's_Bader_charge_e": 1.12, "cell's_moment_μB": 1.0, "guest's_Hirshfeld_moment_μB": 0.51, "highest_filled_level": {"over_the_film's_valence_edge_eV": 0.45, "share_on_the_guest": 0.45}, "lowest_empty_level": {"over_the_film's_valence_edge_eV": 1.6, "share_on_the_guest": 0.49}, "atoms_within_3.6_Å_of_the_guest_xyz": "O -0.46 0.38 2.02; O 2.08 -0.43 0.77; O -2.21 0.59 -0.52; La 1.97 0.50 2.94; O 1.43 -2.80 -1.74"}}}, "+3": {"mean_from_its_crystal_eV": {"r²SCAN+rVV10": 1.21, "PBEsol": 1.14}, "mean_from_the_free_atom_eV": {"r²SCAN+rVV10": -1.34, "PBEsol": -1.77, "HSE06": -1.12, "DD-PBE0": -1.16}, "r²SCAN_lowest_sites": {"cell 1": {"charge_correction_in_that_eV": 0.41, "film's_bonds_changed": {"broken": {"La–O": 19}, "made": {"La–O": 21}}, "neighbours_Å": "O 2.09, O 2.13, O 2.28, O 2.34", "guest's_Bader_charge_e": 1.71, "cell's_moment_μB": 0, "lowest_empty_level": {"over_the_film's_valence_edge_eV": 2.76, "share_on_the_guest": 0.3}}}}, "+5": {"mean_from_its_crystal_eV": {"r²SCAN": 4.55, "r²SCAN+rVV10": 4.09, "PBEsol": 4.12}, "mean_from_the_free_atom_eV": {"r²SCAN": 2.27, "r²SCAN+rVV10": 1.55, "PBEsol": 1.22, "HSE06": 1.49, "DD-PBE0": 1.46}, "r²SCAN_lowest_sites": {"cell 1": {"from_its_crystal_eV": 4.55, "charge_correction_in_that_eV": 1.02, "film's_bonds_changed": {"broken": {"La–O": 16}, "made": {"La–O": 12}}, "neighbours_Å": "O 2.10, O 2.11, O 2.12, O 2.14, O 2.15, O 2.16", "guest's_Bader_charge_e": 2.52, "cell's_moment_μB": 0, "lowest_empty_level": {"over_the_film's_valence_edge_eV": 1.66, "share_on_the_guest": 0.22}, "atoms_within_3.6_Å_of_the_guest_xyz": "O -1.49 -0.95 1.13; O 1.46 0.82 -1.28; O -1.41 1.06 -1.18; O -0.06 1.64 1.37; O -0.05 -1.68 -1.35; O 1.52 -1.02 1.16; La 3.38 0.60 0.18"}}}}, "charges_with_no_value": {"+4": "In r²SCAN a hole lies in the film, or in a new bond between its anions, in most or all of the cells."}, "doubts": ["Some of these results are doubtful; see the notes after them."], "notes_on_the_results": {"doubts": ["No lower charge than the stablest was tried."]}, "run_times": ["the guest's starting places, by geometry alone: 15 s on 4 vCPUs (Intel Xeon).", "relaxations with a learned potential, and not DFT, 14 runs (106 atoms): 5 to 27 s each on one shared H100.", "relaxations at each charge, in r²SCAN at the searches' cutoff, in our DFT code (106 atoms): 11,859 s on 8 vCPUs (AMD EPYC).", "relaxations at each charge, in r²SCAN at the searches' cutoff, in our DFT code (106 atoms): 3,326 s on 4 vCPUs (AMD EPYC 9755).", "single points in r²SCAN, then r²SCAN+rVV10, then PBEsol, with the search for lower states, in our DFT code, 8 runs (105 to 106 atoms): 85 to 412 s each on 8 vCPUs (AMD EPYC, AMD EPYC 9755, Intel Xeon 6975P-C).", "single points in HSE06, then DD-PBE0, with the search for lower states, in our DFT code (105 atoms): 14 s on one H200.", "relaxations of the film with the guest taken out, in r²SCAN at the searches' cutoff, in our DFT code (105 atoms): 1,855 s on 4 vCPUs (AMD EPYC 9755).", "single points in r²SCAN, with the search for lower states, in our DFT code (105 atoms): 328 s on 8 vCPUs (AMD EPYC 9755).", "single points in HSE06, then DD-PBE0, with the search for lower states, in our DFT code, 7 runs (106 atoms): 17 to 43 s each on one H100.", "the free atom in r²SCAN, in our DFT code (1 atoms): 50 s on 8 vCPUs (AMD EPYC).", "the free atom in r²SCAN+rVV10, in our DFT code (1 atoms): 84 s on 8 vCPUs (AMD EPYC).", "the free atom in PBEsol, in our DFT code (1 atoms): 26 s on 8 vCPUs (AMD EPYC).", "the free atom in HSE06, in our DFT code (1 atoms): 40 s on 8 vCPUs (AMD EPYC).", "the free atom in DD-PBE0, in our DFT code (1 atoms): 45 s on 8 vCPUs (AMD EPYC).", "the guest's own crystal, relaxed in r²SCAN, in our DFT code (2 atoms): 26 s on 8 vCPUs (AMD EPYC).", "the guest's own crystal, relaxed in r²SCAN+rVV10, in our DFT code (2 atoms): 35 s on 8 vCPUs (AMD EPYC).", "the guest's own crystal, relaxed in PBEsol, in our DFT code (2 atoms): 16 s on 8 vCPUs (AMD EPYC)."]}